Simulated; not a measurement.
{"material": "amorphous Al₀.₅B₀.₅O₀.₉₁N₀.₃₉ on 4H-SiC", "family": "amorphous insulators on GaN and silicon carbide", "design": {"channel": "4H-SiC", "host": "B", "guest": "Al", "share": 0.5, "nitrogen": 0.3}, "what": "band alignment of amorphous Al₀.₅B₀.₅O₀.₉₁N₀.₃₉ on 4H-SiC(0001)", "method": "The line-up is the mean of 10 stacks in r²SCAN, and the insulator's edges are the median of 6 vibrating cells in dielectric-dependent PBE0. All were quenched with the learned potential PET-MAD. The channel's edges are HSE06's, with spin–orbit coupling. The code is our DFT code, but for the channel's lattice and spin–orbit shift and the permittivity, which are VASP's. The interfaces are abrupt, with no interlayer. A stack has a gap if r²SCAN gives it over 0.3 eV at its one k-point. The others are averaged in, and the barriers are unsound if they are the majority. The optical permittivity is from r²SCAN in VASP.", "check_against_measurements": {"summary": "Barriers for holes were compared with 18 photoemission values from three groups, mostly of simple oxides on GaN. A change of insulator within one group's values was 0.63 eV off, against 1.03 eV for predicting no change, but among the metal oxides alone it was hardly better than predicting no change. Barriers for electrons failed the same check (1.6 eV off, no better than no change), and oxynitrides, the interface's own dipole and the other properties are unchecked.", "properties": {"barrier for holes": {"bar": "missed, with an error in a change of 0.63 eV, where 0.5 was allowed and predicting no change gives 1.03", "least_change_taken_as_resolved": "0.65 eV"}}, "failed": {"barrier for electrons": "an error in a change of 1.63 eV, against a bar of 0.50 and 1.60 for predicting no change"}}, "known_limit": "Against 12 measured cases on GaN and SiC, ten of this method's conduction edges were within about 0.8 eV, as often high as low. MgO's was about 3 eV too low, and that of an oxide of Al and Ti 1.5 eV too high. So a change in the barrier for electrons between insulators was no better than predicting none.", "caveats": ["By our own rule, a cell is partly crystallised if its cations' strongest Bragg peak is over half a perfect crystal's. Glassy ones have 0.15 to 0.4 of it, and some lie between.", "The hybrid's gaps of these glasses can miss those of real films by about 2 eV either way. Silica's is 9.9 eV against a measured 8.9 (Afanas'ev and Stesmans, 2000), and MgO's barriers on GaN are 2.3 eV for holes and 0.1 for electrons, against a measured 1.2 and 2.8 (Supardan and colleagues, 2019)."], "against_photoemission": "This very pair wasn't compared. In the check's Al₂O₃ on 4H-SiC, the insulator's conduction edge over the channel's valence edge is 0.82 eV below one group's measured value, and the barrier for holes is 0.71 eV above one group's measured value. In the check's Al₂Hf₂O₇ on 4H-SiC, the insulator's conduction edge over the channel's valence edge is 0.24 eV below one group's measured value, and the barrier for holes is 1.01 eV above one group's measured value. Nitrogen moves the valence edge, and this design may miss by another amount.", "percent_of_stacks_with_a_gap": 100.0, "channel_gap_ev": 3.137, "values": {"electron_barrier_ev": 1.382, "hole_barrier_ev": 2.272, "insulator_gap_ev": 6.791, "density_g_cm3": 2.321, "optical_permittivity": 2.659}, "standard_errors_of_sampling": {"electron_barrier_ev": 0.188, "hole_barrier_ev": 0.22, "insulator_gap_ev": 0.152, "density_g_cm3": 0.046, "optical_permittivity": 0.023}, "partly_crystallised_but_counted_with_the_rest": {"stacks": "0 of 10", "cells_of_the_glass": "0 of 6"}, "definitions": "The barrier for holes is the channel's valence edge less the insulator's, and that for electrons is the insulator's conduction edge less the channel's. By our own rule, the glass's valence edge passes over one filled level for every 20 anions, which in oxides usually puts it 0.2 to 0.7 eV under the highest, and with nitrogen can put it further. Its conduction edge passes over up to as many empty levels that are spread over fewer than ten atoms.", "run_times": ["r²SCAN and HSE06 on the channel's crystal in our DFT code (8 atoms): 8 s on 16 vCPUs (Intel Xeon).", "melt, quench and vibrations of the glass with PET-MAD, 6 runs (134 atoms): 3,518 to 6,356 s each on 4 vCPUs (AMD EPYC).", "r²SCAN relaxation of the glass in our DFT code, 6 runs (134 atoms): 129 to 418 s each on 16 vCPUs (AMD EPYC, Intel Xeon).", "levels of the glass in our DFT code, once with HSE06 and twice with dielectric-dependent PBE0, 6 runs (134 atoms): 173 to 423 s each on 16 vCPUs (AMD EPYC, Intel Xeon).", "melt and quench of the insulator on the channel with PET-MAD, 10 runs (303 atoms): 1,075 to 1,946 s each on 16 vCPUs (AMD EPYC, Intel Xeon).", "r²SCAN relaxation of the stack in our DFT code, 10 runs (399 atoms): 224 to 490 s each on 16 vCPUs (Intel Xeon)."]}